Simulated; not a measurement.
{"formula": "NbNi3", "space_group": "Pmmn", "property": "relaxed structure and ground state", "method": {"name": "PBEsol", "program": "dft", "in_general": "The crystal is relaxed with density functional theory in a plane-wave PAW code, using PBEsol, a GGA functional, with spin. DFT starts from a learned potential's guess (PET-MAD or PET-OMat) where that lies near the starting structure, and from the starting structure too where the guess goes far. A few collinear magnetic orders are tried wherever a moment survives, and the relaxation keeps the starting symmetry unless such an order lowers it. All this is at 0 K, for perfectly ordered crystals, without zero-point energy, spin–orbit coupling, a Hubbard U or long-range dispersion forces."}, "structure": {"origin_choice": 2, "cell": {"a": 4.195, "b": 5.048, "c": 4.496}, "sites": [["Nb", "2a", 0.25, 0.25, 0.1516], ["Ni", "2b", 0.25, 0.75, 0.1831], ["Ni", "4e", 0.25, 0.0009, 0.659]], "relaxed_in": "PBEsol", "starting_structure": "a measured one from the Crystallography Open Database", "before_relaxation": {"space_group": "Pmmn", "origin_choice": 2, "cell": {"a": 4.25, "b": 5.11, "c": 4.54}, "sites": [["Nb", "2a", 0.25, 0.25, 0.167], ["Ni", "2b", 0.25, 0.75, 0.167], ["Ni", "4e", 0.25, 0, 0.667]]}}, "values": {"volume_Å3_per_atom": 11.9, "density_g_per_cm3": 9.38, "formation_energy_eV_per_atom": -0.331, "band_gap_eV": 0.0, "magnetic_order": "none"}, "measured": ["Measured at an unlisted temperature: a = 4.250 Å, b = 5.110 Å and c = 4.540 Å (Zhurnal Neorganicheskoi Khimii 3, 1626, 1958; COD 1522733). The relaxed volume is 3.4% smaller. In the measured cell, the relaxed fractional coordinates put every atom within 0.08 Å of its measured place."], "notes_on_the_results": {"notes": ["Relaxed NbNi₃: space group Pmmn, 8 atoms in the primitive cell, 11.90 Å³ per atom, 9.38 g/cm³", "Neighbours: Nb has 12 Ni at 2.53 to 2.61 Å [anticuboctahedron]. Ni1 has 8 Ni (2 at 2.49, 4 at 2.55 and 2 at 2.67 Å) and 4 Nb (2 at 2.53 and 2 at 2.58 Å) [anticuboctahedron]. Ni2 has 8 Ni at 2.49 to 2.67 Å and 4 Nb (1 at 2.55, 2 at 2.59 and 1 at 2.61 Å) [anticuboctahedron]. The shortest Nb–Nb distance is 3.55 Å.", "Formation energy: −0.331 eV per atom, from bcc Nb (space group Im-3m) and ferromagnetic fcc Ni (space group Fm-3m).", "Magnetism: no moments. No lower state came from starting with parallel spins.", "Band gap (PBEsol): none, so it is a metal. The density of states at the Fermi level, averaged over about 0.1 eV, is 0.66 per eV per atom."]}, "run_times": {"this_calculation": ["PBEsol single point, 5 runs (8 atoms): from 8 s (96 k-points, spin-polarised) to 14 s (336 k-points, spin-polarised, light settings) on 4 vCPUs, summing to 52 s.", "PBEsol relaxation (8 atoms, 420 k-points, 6 steps): 29 s on 4 vCPUs (Intel Xeon).", "PBEsol single point with band energies (8 atoms, 490 k-points, bands at 380 k-points): 14 s on 4 vCPUs (AMD EPYC).", "Together these used 6.3 vCPU-minutes."]}}